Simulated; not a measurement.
{"formula": "K2PtSe2", "space_group": "Immm", "property": "band gap under pressure", "method": {"name": "r²SCAN+rVV10, from cells of slightly less and more volume with the shape and atoms relaxed, at 0 K", "program": "dft", "known_error": "In our tests of r²SCAN on nine mostly stiff crystals without moments, the gap's dE/d ln V was on average 1.0 eV from the measured one and its dE/dP 7 meV per GPa, though a soft crystal's error per GPa can be many times that."}, "notes": ["The slopes leave out spin–orbit coupling, which can change them.", "The remaining notes are on the crystal's structure and ground state.", "The gap in r²SCAN+rVV10 is typically 20 to 30% too narrow, by our tests."], "caution": "Some of these results are doubtful; see the notes after them.", "values": {"gap_slope_with_pressure_meV_per_GPa": 20.0, "gap_slope_with_log_volume_eV": -0.68, "least_direct_gap_slope_with_log_volume_eV": -1.21, "hydrostatic_bulk_modulus_GPa": 34.0}, "structure": {"cell": {"a": 3.749, "b": 7.329, "c": 9.604}, "sites": [["K", "4i", 0, 0, 0.3007], ["Pt", "2b", 0, 0.5, 0.5], ["Se", "4g", 0, 0.2229, 0]], "relaxed_in": "r²SCAN+rVV10", "starting_structure": "a calculated one from the Materials Project"}, "ground_state": {"method": "r²SCAN+rVV10", "program": "dft", "energy_above_hull_meV_per_atom": 0, "band_gap_eV": 1.2, "band_gap_with_spin_orbit_eV": 1.18, "magnetic_order": "none"}, "notes_on_the_results": {"notes": ["With 2% less and more volume (steps of 0.02 in ln V), and the shape and atoms relaxed, the pressure changes by +0.71 and −0.64 GPa, which is a bulk modulus of 34.0 GPa. Each 1% of volume changes a by 0.13%, b by 0.42% and c by 0.45%.", "The r²SCAN+rVV10 gap changes by +14 meV when squeezed and by −13 meV when stretched, so dE/d ln V is −0.68 eV and dE/dP is 20.0 meV per GPa.", "The least direct gap changes by +25 meV when squeezed and by −24 meV when stretched, so its dE/d ln V is −1.21 eV and its dE/dP is 35.6 meV per GPa.", "A slope of under 1 eV in the volume is within the method's error, so even its sign is unsure.", "The remaining notes are on the crystal's structure and ground state.", "Learned potentials relaxed some other structures of this formula and put them higher, and DFT didn't calculate them, so one may still be lower."]}, "run_times": {"this_property": ["r²SCAN+rVV10 relaxation in a fixed cell, 6 runs (5 atoms, 288 k-points): from 5 s (2 steps) to 11 s (3 steps) on 16 vCPUs (AMD EPYC), summing to 47 s.", "r²SCAN+rVV10 single point with band energies, 3 runs (5 atoms, 72 k-points, bands at 61 k-points): 8 to 9 s each on 4 vCPUs (AMD EPYC), summing to 26 s.", "Together these used 14 vCPU-minutes."]}}